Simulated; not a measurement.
{"formula": "KLaTe2", "space_group": "R-3m", "property": "point defect", "of": {"defect": "interstitial K"}, "method": {"name": "HSE06 supercell at one k-point, with the atoms held where r²SCAN+rVV10 left them after a search in PBEsol, and corrected for its size", "program": "VASP 6.6.1, with our DFT code for the band gap and the permittivities, and pydefect 0.10.1 for the correction"}, "notes": ["Charges from +1 to −1 were calculated, in a supercell of 48 atoms whose images lie 12.7 Å apart. There, at one mean-value k-point, away from Γ, VASP relaxed six defect structures with PBEsol, and then, with r²SCAN+rVV10, the best at each charge that the defect held. A relaxation stops, often at its first step in the second functional, once it is predicted to gain under 4 meV more in the first or 8 meV in the second, and that gain is counted. One that runs out of steps may have up to 50 meV left. The size correction (after Kumagai and Oba) uses a static permittivity of 7.5 to 13.7 by axis.", "Only its likeliest places were calculated, so a lower one may have been missed. Only the nearest neighbours are listed, so longer bonds may be left out.", "A shallow level's depth isn't the hybrid's own, since the model takes its mass and permittivity from the study in r²SCAN.", "The remaining notes are on the crystal's structure and ground state.", "The gap in r²SCAN+rVV10 is typically 20 to 30% too narrow, by our tests.", "With spin–orbit coupling a gap in r²SCAN+rVV10 is usually too narrow, so it needn't be nearer the real one than the gap without."], "caution": "Some of these results are doubtful; see the notes after them.", "structure": {"cell": {"a": 4.686, "c": 24.219}, "sites": [["K", "3a", 0, 0, 0], ["La", "3b", 0, 0, 0.5], ["Te", "6c", 0, 0, 0.2402]], "relaxed_in": "r²SCAN+rVV10", "starting_structure": "a measured one from the Crystallography Open Database"}, "values": {"host_band_gap_eV": 2.2, "stable_charges": [1, 0], "transition_levels": [{"charges": "+1/0", "above_valence_band_eV": 2.14, "below_conduction_band_eV": 0.06, "kind": "shallow donor"}]}, "ground_state": {"method": "r²SCAN+rVV10", "program": "our DFT code", "energy_above_hull_meV_per_atom": 0, "magnetic_order": "none"}, "notes_on_the_results": {"notes": ["VASP then ran HSE06 on two of the defect's structures and on the perfect cell, with the atoms held. Those are the states that were stable in r²SCAN or might become so, and the hybrid hasn't tested any other charge. The valence-band top is the perfect cell's highest level, moved by r²SCAN's step from its k-point to the true top, and the gap of 2.2 eV is HSE06's by our DFT code. These values leave out spin–orbit coupling, which narrows the ground state's gap by 0.25 eV.", "As the Fermi level rises through the gap, the defect's charge goes from +1 to 0. (+1/0) is shallow: no deeper state of its electron was found, and a hydrogen-like model with a calculated band mass of 0.55 free-electron masses binds it by roughly 0.06 eV. No negative state was found to be stable in the gap.", "Counting from the valence-band top, the study from r²SCAN+rVV10's energies, in the same gap, has (+1/0) shallow, about 0.06 eV from the conduction-band bottom by a hydrogen-like model.", "At a charge of +1, it has 4 Te at 3.11 to 3.23 Å, 3 K at 3.18 to 3.21 Å and 1 La at 3.67 Å.", "In HSE06 some of the charge is in a band at a charge of 0, so that state is left out.", "Much of the conduction-band bottom lies on La, whose 4f levels r²SCAN+rVV10 misplaces, so the defect's levels are less sure than usual.", "These further numbers aren't settled. A state at a charge of 0 isn't counted, since some of the charge is in a band. If it is counted, then by HSE06's own states, at +1 and 0, (+1/0) lies 0.11 eV below the conduction-band bottom. The energy of so spread an electron depends on the cell. At its one k-point, the perfect crystal's lowest empty level lies 0.13 eV above the conduction-band bottom, and the electron gains up to 0.07 eV by exchange with itself."], "on_the_method": {"known_error": "This sort of defect wasn't checked systematically, but donors' levels deeper than 0.1 eV were 0.3 eV from measured ones on average, and anion vacancies' 0.5 eV."}}, "run_times": {"this_property": ["Our DFT code, r²SCAN single point, 2 runs (4 atoms): 5 s (64 k-points) and 7 s (256 k-points) on 4 vCPUs (AMD EPYC).", "Our DFT code, r²SCAN single point with band energies, 2 runs (4 atoms, 64 k-points): 5 s (bands at 13 k-points) and 7 s (bands at 48 k-points) on 4 vCPUs (AMD EPYC).", "Our DFT code, HSE06 single point with band energies (4 atoms, 64 k-points, bands at 1 k-point): 24 s on 16 vCPUs (AMD EPYC).", "Our DFT code, r²SCAN single point with band energies (4 atoms, 108 k-points, bands at 4 k-points): 6 s on 4 vCPUs (AMD EPYC).", "Our DFT code, r²SCAN DFPT Γ-point phonons, permittivity and Born charges with their ground state (4 atoms, 108 k-points, further k-points of its own for the field's response): 29 s on 4 vCPUs (AMD EPYC).", "pydefect, finite-size charge corrections, 7 runs: 2 to 3 s each on 4 vCPUs, summing to 15 s.", "Its runs, timed or not, include those on the perfect crystal, and the semilocal search for the defect's structures."]}}